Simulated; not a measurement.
{"formula": "SnO2", "space_group": "I4/m", "property": "orbital make-up of the electronic states", "method": {"name": "r²SCAN, with Löwdin's projections of the states", "program": "our DFT code", "known_error": "In our tests on 61 crystals, our DFT code and VASP agreed within 0.05 eV on a centre and 1 point on a share nine times in ten, but another choice of orbitals often changes a share by 10 to 60% of itself, and typically moves a centre by 0.1 eV, or by 0.3 for an early metal's d and 0.7 for a metal's p."}, "notes": ["Our DFT code projects the states on free atoms' orbitals, made orthogonal by Löwdin's method, and our own script averages over energy, so counts and shares are approximate.", "A shell's centre is the mean energy of the middle 80% of its filled states, over all its element's atoms, and its marks are the means around their 10% and 90% points. Its count includes its share of the bonds, so a formally empty shell has one too.", "What a shell has below the lowest energy that is counted, as in the 2s bands of N, O and F, is left out, so its count can be short.", "Energies are from the valence-band top, and states are counted down to −12 eV, or −17 for Sn 5s. A shell may have gaps between its marks, so its centre is a mean and needn't be a level. Weight in a distant band can pull a mark far out, and the centre too.", "The shares of the highest filled and the lowest empty state are means over any states that are degenerate with them. Those within 0.3 eV can differ, since a flatter band nearby can outweigh that state.", "The rest of the states lies in shells that aren't named, such as most elements' outer s, or in no orbital, as between the atoms.", "These states are calculated without spin–orbit coupling, which would split Sn 5p.", "The remaining notes are on the crystal's structure and ground state.", "The gap in r²SCAN is typically 20 to 30% too narrow, by our tests."], "structure": {"cell": {"a": 10.655, "c": 3.19}, "sites": [["Sn", "8h", 0.1505, 0.334, 0], ["O", "8h", 0.0412, 0.6599, 0], ["O", "8h", 0.2903, 0.6566, 0]], "relaxed_in": "r²SCAN", "starting_structure": "a calculated one from the Materials Project"}, "values": {"filled_shells": {"Sn 5s": {"electrons_per_atom": 0.7, "centre_eV": -6.09, "lower_mark_eV": -7.4, "upper_mark_eV": -4.0}, "Sn 5p": {"electrons_per_atom": 0.9, "centre_eV": -3.36, "lower_mark_eV": -4.8, "upper_mark_eV": -1.7}, "O 2p": {"electrons_per_atom": 5.0, "centre_eV": -1.99, "lower_mark_eV": -5.2, "upper_mark_eV": -0.3}}, "shares_within_0.3_eV_of_the_valence_band_top_percent": {"O 2p": 98, "the rest": 2}, "shares_within_0.3_eV_of_the_conduction_band_bottom_percent": {"Sn 5s": 56, "O 2p": 19, "Sn 5p": 3, "the rest": 22}, "shares_of_the_highest_filled_state_percent": {"O 2p": 98, "the rest": 1}, "shares_of_the_lowest_empty_state_percent": {"Sn 5s": 59, "O 2p": 16, "Sn 5p": 1, "the rest": 23}}, "ground_state": {"method": "r²SCAN", "program": "our DFT code", "energy_above_hull_meV_per_atom": 107, "magnetic_order": "none"}, "notes_on_the_results": {"notes": ["The remaining notes are on the crystal's structure and ground state.", "The crystal lies 107 meV per atom above another structure of this formula, one from the Materials Project in space group P4_2/mnm."]}, "run_times": {"this_property": ["Our DFT code, r²SCAN single point with density of states (12 atoms, 8×8×8 k-mesh, 18×18×18 k-mesh for the density of states): 2.1 min on 16 vCPUs (Intel Xeon)."]}}